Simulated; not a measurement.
{"formula": "Mg3Al11", "space_group": "Immm", "property": "optical response and colour of a metal", "method": {"name": "r²SCAN", "program": "dft", "known_error": "In our tests on 21 metals, its reflectance near 633 nm missed the measured one by 4 percentage points in the median, but by 19 to 28 in copper, TiN and AuAl₂, and in an earlier test by 38 in VN."}, "notes": ["The spectrum is that of independent particles, without local fields or spin–orbit coupling. The free electrons' damping isn't calculated, but taken as 0.1 eV. The transitions between bands are smeared by 0.1 eV, and their lifetimes, which would smooth peaks and dips, are left out.", "A reflectance is a flat surface's at normal incidence, and the colour is that of its mirror reflection in daylight. They and ε are means over polarisations. The film is free-standing and has that mean ε, and the sunlight is AM1.5G. The sphere is far smaller than the wavelength, and a value for a range is a mean over photon energy.", "The lowest plasmon is taken as the first energy at which ε₁ rises through zero with an ε₂ under 2, or under 5 if that zero is sharp. The strongest peak of energy loss can lie far higher. Over 8 eV ε₁ often grazes zero, so the plasmon can be many eV wide, and another zero could have counted. Its energy hasn't been tested against measurement."], "structure": {"cell": {"a": 4.244, "b": 10.551, "c": 11.408}, "sites": [["Mg", "2a", 0, 0, 0], ["Mg", "4i", 0, 0, 0.2824], ["Al", "2d", 0.5, 0, 0.5], ["Al", "4h", 0, 0.1584, 0.5], ["Al", "8l", 0, 0.2854, 0.1534], ["Al", "8l", 0, 0.3744, 0.3722]], "relaxed_in": "r²SCAN", "starting_structure": "a calculated one from the Alexandria database"}, "values": {"unscreened_plasma_energy_of_free_electrons_eV": 7.14, "least_unscreened_plasma_energy_over_polarisations_eV": 6.29, "polarisation_of_plasmon_and_onset": "along a", "lowest_plasmon_eV": 14.53, "interband_onset_eV": null, "reflectance_percent": {"450 nm": 85, "550 nm": 85, "633 nm": 83, "650 nm": 83}, "permittivity_at_633_nm": {"ε1": -41, "ε2": 33}, "interband_ε2": {"0.5 eV": 166, "0.75 eV": 96, "1 eV": 68, "1.25 eV": 59, "1.5 eV": 50, "2 eV": 31, "3 eV": 8.6, "5 eV": 1.7}, "plasmonic_quality_−ε1/ε2_at_633_nm": 1.2, "colour_CIELAB": {"L*": 94, "a*": 0, "b*": -1, "C*": 1}, "sunlight_absorbed_by_an_opaque_piece_percent": 16, "daylight_through_a_10_nm_film_percent": 9, "width_of_hyperbolic_range_eV": 0.0, "absorption_of_a_small_sphere_in_water_um2_per_um3": {"400 to 700 nm": 4.4, "700 to 1350 nm": 1.6}, "mean_interband_ε2_from_800_to_2500_nm": 80}, "ground_state": {"method": "r²SCAN", "program": "dft", "energy_above_hull_meV_per_atom": 80, "magnetic_order": "none"}, "notes_on_the_results": {"notes": ["The free electrons' plasma energy is 7.14 eV (7.6 along a, 7.5 along b and 6.3 along c). The plasmon is given for light polarised along a, where the crystal conducts best. With the transitions between bands, the lowest plasmon lies at 14.53 eV, where that polarisation's ε₁ rises through zero and ε₂, with the free electrons' part, is 0.05.", "For light polarised along a, the ε₂ of the transitions between bands is already over 1 at 0.3 eV, the lowest energy that is looked at, so no onset is given. A clear window, in which it stays under 1 just above the plasmon, is looked for only where the plasmon lies under 5 eV.", "At 633 nm, depending on the polarisation, it reflects 81% along a, 87% along b and 82% along c, a contrast of 7 points by the unrounded values.", "The absorption of a small sphere of it in water has no strong, clear peak between 0.5 and 5 eV, but rises to 47 μm² per μm³ by 5 eV. The sphere's plasmon needs ε₁ near −3.5 and a small ε₂."]}, "run_times": {"this_property": ["r²SCAN single point with independent-particle optics (14 atoms, 288 k-points, 144-point k-mesh for the optics, 108 bands, k·p interpolation between the k-points): 57 s on 4 vCPUs (AMD EPYC)."]}}